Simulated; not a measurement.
{"material": "amorphous Al₀.₇Ge₀.₃O₁.₆₅ on Ge", "family": "amorphous insulators on silicon, germanium and other cubic channels", "design": {"channel": "Ge", "host": "Al", "guest": "Ge", "share": 0.3, "nitrogen": 0}, "what": "one periodic stack of amorphous Al₀.₇Ge₀.₃O₁.₆₅ and Ge(001), with two interfaces", "formula": "Al40Ge105O110", "method": "A stack is periodic, with two abrupt interfaces on Ge(001), and has no native oxide, interlayer, hydrogen or fixed charge. The insulator has just enough extra anions to take the electrons of the faces' cut bonds. The insulator was melted and quenched between the faces by the learned potential PET-MAD, with every mass set to 25 u, under restraints that keep the channel whole, its back bonds free of anions, the anions apart and the film unpolarised. Then r²SCAN relaxed it for up to about eight steps at one k-point, with the channel's inner planes held, and lined up the two sides by the potentials at their atoms. The insulator's edges are medians over 5 cells of the glass alone, which PET-MAD quenched and r²SCAN relaxed. They are from PBE0 with 1/ε∞ of exact exchange, in one snapshot of PET-MAD's zero-point and 300 K vibrations. The channel's edges are HSE06's at r²SCAN's lattice, with the valence edge raised as spin–orbit coupling raises r²SCAN's. The code is our DFT code, but for the channel's lattice and spin–orbit shift and the glass's ε∞, which are VASP's.", "check_against_measurements": {"summary": "This method failed its check, against internal photoemission from one group on 12 channels and photoemission from seven groups on silicon. Between channels, a change in the insulator's conduction edge over the channel's valence edge was 0.68 eV off (root mean square), where 0.5 was allowed and predicting no change gives 0.70. A change of insulator was 0.69 eV off for electrons, against 0.64, and 0.87 for holes, against 0.92. Without silica, both were about twice as far off as predicting no change. Against internal photoemission, the conduction edges of insulators other than silica lay 0.5 eV too low on silicon, on average, and 0.5 eV too high on germanium. Barriers for holes were 0.7 eV too high on average, and Al₂O₃'s and HfO₂'s on silicon 0.9 to 2.3 eV too high. Nine of the alloy channels weren't compared, SiGe among them. The channel's gap, which the barrier for electrons subtracts, is unchecked, as are the density, the permittivity and the bonds.", "properties": {}}, "caveats": ["The potential feels no long-range field, and it sets where the ions near the interface end up, and so the interface's dipole. Melting eight pairs again in r²SCAN moved their mean barriers by up to 0.7 eV, and the standard errors leave that out.", "A stack has a gap if r²SCAN gives it over 0.3 eV at its one k-point. The others are averaged in, and the mean is unsound if they are the majority.", "By our own rule, a cell is partly crystallised if its cations' strongest Bragg peak is over half a perfect crystal's. Glassy ones have 0.15 to 0.4 of it, and some lie between.", "The hybrid's gaps of these glasses can miss those of real films by about 2 eV either way. Silica's is 9.9 eV against a measured 8.9 (Afanas'ev and Stesmans, 2000)."], "against_photoemission": "This very pair wasn't compared. In the check's Al₂O₃ on Ge, the insulator's conduction edge over the channel's valence edge is 0.58 eV above one group's measured value, and the barrier for holes is 0.48 eV above what follows from that group's gap of the insulator. This design may miss by another amount.", "this_stack": {"electron_barrier_ev": 2.514, "hole_barrier_ev": 3.523, "r2scan_gap_at_one_k_point_ev": 0.321}, "mean_of_all_stacks": {"electron_barrier_ev": 2.532, "hole_barrier_ev": 3.505, "percent_with_a_gap": 80.0}, "partly_crystallised": false, "strongest_bragg_peak_of_the_cations": 0.167, "mean_atom_of_the_channel_faces": {"bonds_to_insulator_anions": 2.188, "bonds_to_insulator_cations": 0.062, "bonds_along_the_face": 0.0, "share_with_under_four_bonds": 0.0}, "largest_force_left_ev_angstrom": 0.077, "quench_ps": 13.8, "structure_from_learned_potential": {"lattice_angstrom": [[11.361, 0.0, 0.0], [0.0, 11.361, 0.0], [0.0, 0.0, 33.689]], "sites_fractional": [["Ge", 0.0496, 0.0161, 0.4387], ["Ge", 0.2622, 0.2153, 0.4221], ["Ge", 0.0088, 0.4994, 0.4165], ["Ge", 0.2717, 0.7776, 0.4162], ["Ge", 0.4981, 0.9698, 0.4267], ["Ge", 0.7851, 0.2709, 0.4311], ["Ge", 0.5283, 0.5593, 0.4285], ["Ge", 0.7442, 0.7537, 0.4171], ["Ge", 0.1443, 0.366, 0.3815], ["Ge", 0.3922, 0.1097, 0.3777], ["Ge", 0.1255, 0.8907, 0.3793], ["Ge", 0.388, 0.637, 0.3772], ["Ge", 0.6265, 0.3843, 0.3899], ["Ge", 0.8941, 0.1171, 0.388], ["Ge", 0.6269, 0.8791, 0.3759], ["Ge", 0.8823, 0.6329, 0.3779], ["Ge", 0.0033, 0.2503, 0.3402], ["Ge", 0.2541, 0.0035, 0.3362], ["Ge", 0.0056, 0.7584, 0.3376], ["Ge", 0.2578, 0.5022, 0.339], ["Ge", 0.5061, 0.2567, 0.3411], ["Ge", 0.7585, 0.0093, 0.3398], ["Ge", 0.5056, 0.7562, 0.3343], ["Ge", 0.7499, 0.5, 0.3403], ["Ge", 0.125, 0.125, 0.2951], ["Ge", 0.375, 0.375, 0.2951], ["Ge", 0.125, 0.625, 0.2951], ["Ge", 0.375, 0.875, 0.2951], ["Ge", 0.625, 0.125, 0.2951], ["Ge", 0.875, 0.375, 0.2951], ["Ge", 0.625, 0.625, 0.2951], ["Ge", 0.875, 0.875, 0.2951], ["Ge", 0.0, 0.0, 0.2529], ["Ge", 0.25, 0.25, 0.2529], ["Ge", 0.0, 0.5, 0.2529], ["Ge", 0.25, 0.75, 0.2529], ["Ge", 0.5, 0.0, 0.2529], ["Ge", 0.75, 0.25, 0.2529], ["Ge", 0.5, 0.5, 0.2529], ["Ge", 0.75, 0.75, 0.2529], ["Ge", 0.125, 0.375, 0.2108], ["Ge", 0.375, 0.125, 0.2108], ["Ge", 0.125, 0.875, 0.2108], ["Ge", 0.375, 0.625, 0.2108], ["Ge", 0.625, 0.375, 0.2108], ["Ge", 0.875, 0.125, 0.2108], ["Ge", 0.625, 0.875, 0.2108], ["Ge", 0.875, 0.625, 0.2108], ["Ge", 0.0, 0.25, 0.1686], ["Ge", 0.25, 0.0, 0.1686], ["Ge", 0.0, 0.75, 0.1686], ["Ge", 0.25, 0.5, 0.1686], ["Ge", 0.5, 0.25, 0.1686], ["Ge", 0.75, 0.0, 0.1686], ["Ge", 0.5, 0.75, 0.1686], ["Ge", 0.75, 0.5, 0.1686], ["Ge", 0.125, 0.125, 0.1265], ["Ge", 0.375, 0.375, 0.1265], ["Ge", 0.125, 0.625, 0.1265], ["Ge", 0.375, 0.875, 0.1265], ["Ge", 0.625, 0.125, 0.1265], ["Ge", 0.875, 0.375, 0.1265], ["Ge", 0.625, 0.625, 0.1265], ["Ge", 0.875, 0.875, 0.1265], ["Ge", 0.9993, 0.9967, 0.0854], ["Ge", 0.2522, 0.2533, 0.0841], ["Ge", 0.0013, 0.5024, 0.0814], ["Ge", 0.2483, 0.7545, 0.0831], ["Ge", 0.4983, 0.9967, 0.0844], ["Ge", 0.7509, 0.2483, 0.0836], ["Ge", 0.5033, 0.4952, 0.0839], ["Ge", 0.754, 0.7459, 0.0835], ["Ge", 0.1322, 0.3786, 0.0406], ["Ge", 0.3722, 0.1217, 0.0432], ["Ge", 0.1222, 0.8811, 0.0402], ["Ge", 0.3799, 0.6272, 0.0456], ["Ge", 0.6261, 0.3691, 0.0398], ["Ge", 0.8582, 0.1025, 0.0445], ["Ge", 0.6199, 0.8645, 0.0445], ["Ge", 0.8752, 0.6262, 0.0366], ["Ge", 0.0029, 0.2265, 0.0127], ["Ge", 0.2182, 0.0376, 0.9994], ["Ge", 0.972, 0.7893, 0.9967], ["Ge", 0.2558, 0.5215, 0.0008], ["Ge", 0.5207, 0.2135, 0.0009], ["Ge", 0.7185, 0.9846, 0.9956], ["Ge", 0.5188, 0.7253, 0.0009], ["Ge", 0.7274, 0.5114, 0.9952], ["Ge", 0.0463, 0.1726, 0.5169], ["O", 0.4016, 0.4076, 0.6598], ["Al", 0.5139, 0.7866, 0.5096], ["Al", 0.7361, 0.3253, 0.6223], ["O", 0.4367, 0.2505, 0.9593], ["Al", 0.9035, 0.7861, 0.8367], ["O", 0.0486, 0.1043, 0.8021], ["Ge", 0.6327, 0.4712, 0.7597], ["O", 0.6814, 0.5752, 0.8848], ["O", 0.1054, 0.1378, 0.9858], ["O", 0.7639, 0.7305, 0.818], ["Al", 0.7679, 0.724, 0.764], ["Al", 0.5694, 0.0144, 0.5063], ["Ge", 0.9037, 0.8419, 0.4861], ["O", 0.9567, 0.9297, 0.8301], ["O", 0.7216, 0.3541, 0.771], ["O", 0.8028, 0.6082, 0.5753], ["Ge", 0.3937, 0.6012, 0.8041], ["O", 0.7212, 0.589, 0.7388], ["O", 0.1422, 0.1348, 0.7185], ["O", 0.4412, 0.3082, 0.8121], ["O", 0.1731, 0.7147, 0.5759], ["Al", 0.046, 0.3869, 0.8055], ["O", 0.9702, 0.4613, 0.5367], ["Al", 0.139, 0.6069, 0.8492], ["O", 0.5618, 0.5306, 0.8016], ["Al", 0.1436, 0.7002, 0.9356], ["O", 0.7436, 0.1841, 0.6501], ["O", 0.3666, 0.735, 0.5208], ["O", 0.3593, 0.1765, 0.5832], ["O", 0.8611, 0.0376, 0.9071], ["Al", 0.3265, 0.3408, 0.7787], ["O", 0.4486, 0.57, 0.4729], ["Ge", 0.853, 0.0658, 0.6436], ["O", 0.2241, 0.682, 0.4533], ["O", 0.623, 0.0653, 0.8804], ["O", 0.6816, 0.4346, 0.6579], ["Ge", 0.7615, 0.1297, 0.8833], ["O", 0.7588, 0.3611, 0.5692], ["O", 0.5733, 0.0501, 0.6168], ["O", 0.4085, 0.5296, 0.8509], ["O", 0.1383, 0.5868, 0.9012], ["Ge", 0.9947, 0.4622, 0.6568], ["O", 0.1749, 0.1424, 0.5474], ["O", 0.9944, 0.1144, 0.6432], ["Ge", 0.7438, 0.9693, 0.726], ["Al", 0.7523, 0.6296, 0.5234], ["Al", 0.6493, 0.9613, 0.5818], ["O", 0.8078, 0.2839, 0.4857], ["Al", 0.3876, 0.4783, 0.7135], ["O", 0.3722, 0.4869, 0.9671], ["O", 0.5601, 0.0988, 0.4571], ["O", 0.5611, 0.8875, 0.4739], ["Al", 0.5355, 0.4384, 0.6372], ["O", 0.9366, 0.1693, 0.5527], ["Al", 0.7822, 0.3173, 0.8172], ["O", 0.8912, 0.3876, 0.6236], ["O", 0.9457, 0.7917, 0.6084], ["O", 0.6245, 0.1092, 0.9834], ["O", 0.0191, 0.5267, 0.4672], ["O", 0.1663, 0.6338, 0.9824], ["O", 0.3335, 0.3219, 0.7253], ["O", 0.8026, 0.0063, 0.5978], ["O", 0.8047, 0.1563, 0.832], ["O", 0.6617, 0.3649, 0.8489], ["O", 0.0078, 0.7712, 0.9465], ["O", 0.8143, 0.9584, 0.6779], ["O", 0.8672, 0.9026, 0.98], ["Ge", 0.5116, 0.4145, 0.8408], ["O", 0.8889, 0.2926, 0.9865], ["Ge", 0.1241, 0.4247, 0.5319], ["Al", 0.1934, 0.6581, 0.6986], ["Ge", 0.2732, 0.9444, 0.9071], ["O", 0.4297, 0.0918, 0.5139], ["O", 0.8361, 0.038, 0.7591], ["Al", 0.7534, 0.542, 0.688], ["Al", 0.8356, 0.895, 0.9252], ["O", 0.8864, 0.3967, 0.4309], ["O", 0.5179, 0.3937, 0.9007], ["O", 0.1474, 0.7498, 0.6592], ["O", 0.1662, 0.7213, 0.7472], ["Al", 0.3153, 0.0695, 0.5465], ["O", 0.2857, 0.0087, 0.9547], ["Al", 0.8789, 0.4656, 0.5784], ["Al", 0.4717, 0.2142, 0.4819], ["O", 0.2804, 0.9348, 0.5647], ["O", 0.0423, 0.5143, 0.7716], ["O", 0.3525, 0.2781, 0.4587], ["Ge", 0.0774, 0.7096, 0.6169], ["Al", 0.4877, 0.181, 0.61], ["Al", 0.544, 0.8785, 0.9229], ["O", 0.5934, 0.8216, 0.8767], ["O", 0.6448, 0.66, 0.4453], ["O", 0.1763, 0.013, 0.8755], ["O", 0.0832, 0.3114, 0.497], ["O", 0.7596, 0.4883, 0.5039], ["O", 0.1569, 0.3664, 0.5785], ["Al", 0.3083, 0.6132, 0.4889], ["O", 0.2496, 0.6667, 0.8206], ["Al", 0.1313, 0.4252, 0.8964], ["Ge", 0.5563, 0.6963, 0.5876], ["O", 0.8049, 0.8705, 0.4462], ["Al", 0.9003, 0.0568, 0.8042], ["O", 0.0932, 0.5367, 0.6938], ["O", 0.9756, 0.0917, 0.4799], ["Al", 0.8779, 0.3394, 0.938], ["Ge", 0.3923, 0.3737, 0.9315], ["Al", 0.0121, 0.4285, 0.7284], ["Al", 0.6775, 0.4292, 0.8991], ["Al", 0.1015, 0.1931, 0.7631], ["O", 0.7603, 0.4496, 0.9474], ["Al", 0.0929, 0.1877, 0.6744], ["O", 0.0476, 0.3339, 0.6819], ["O", 0.6759, 0.8004, 0.6013], ["O", 0.1874, 0.293, 0.7918], ["O", 0.417, 0.737, 0.7813], ["O", 0.9932, 0.3044, 0.759], ["O", 0.5406, 0.4575, 0.7198], ["Al", 0.7013, 0.347, 0.52], ["Ge", 0.5317, 0.9674, 0.8472], ["Al", 0.6041, 0.1094, 0.6675], ["O", 0.6916, 0.8367, 0.742], ["Ge", 0.8117, 0.7199, 0.6136], ["O", 0.5591, 0.5615, 0.6077], ["Al", 0.3459, 0.2696, 0.6767], ["O", 0.5636, 0.3048, 0.5075], ["Ge", 0.3049, 0.788, 0.5669], ["O", 0.2375, 0.7988, 0.9139], ["O", 0.8347, 0.7891, 0.8862], ["O", 0.4699, 0.8007, 0.9598], ["Al", 0.1152, 0.9841, 0.8289], ["O", 0.6228, 0.0554, 0.7134], ["O", 0.6041, 0.6802, 0.5354], ["O", 0.6262, 0.6241, 0.9824], ["O", 0.2342, 0.5173, 0.5192], ["O", 0.8883, 0.4758, 0.6979], ["O", 0.042, 0.8753, 0.4651], ["O", 0.8617, 0.7005, 0.4985], ["O", 0.0238, 0.6909, 0.828], ["O", 0.4278, 0.9557, 0.8959], ["O", 0.916, 0.7417, 0.7589], ["O", 0.5744, 0.3069, 0.6095], ["O", 0.1798, 0.1041, 0.4487], ["Al", 0.216, 0.2348, 0.5926], ["O", 0.2613, 0.3522, 0.9086], ["O", 0.4632, 0.1764, 0.6631], ["O", 0.0107, 0.3763, 0.9207], ["Al", 0.2668, 0.7825, 0.7834], ["O", 0.4202, 0.7553, 0.6001], ["O", 0.7828, 0.6646, 0.6592], ["Al", 0.0383, 0.6687, 0.773], ["O", 0.8791, 0.9163, 0.5296], ["O", 0.334, 0.6096, 0.697], ["Al", 0.7013, 0.7127, 0.8671], ["O", 0.6857, 0.0626, 0.5381], ["O", 0.9141, 0.3717, 0.8313], ["O", 0.3435, 0.4945, 0.7689], ["O", 0.6839, 0.9141, 0.9461], ["O", 0.1291, 0.4533, 0.8446], ["Al", 0.9038, 0.4332, 0.4855], ["O", 0.5414, 0.9008, 0.547], ["O", 0.3665, 0.8851, 0.4389], ["O", 0.0144, 0.5626, 0.6155], ["O", 0.2142, 0.9114, 0.8005], ["O", 0.2229, 0.2206, 0.6452], ["Al", 0.8407, 0.052, 0.5473], ["O", 0.7689, 0.2709, 0.907]]}, "structure_after_r2scan": {"lattice_angstrom": [[11.361, 0.0, 0.0], [0.0, 11.361, 0.0], [0.0, 0.0, 33.689]], "sites_fractional": [["Ge", 0.0383, 0.0137, 0.4366], ["Ge", 0.2534, 0.2134, 0.4205], ["Ge", 0.0012, 0.4972, 0.4176], ["Ge", 0.2644, 0.7726, 0.415], ["Ge", 0.4906, 0.9661, 0.426], ["Ge", 0.7791, 0.2697, 0.431], ["Ge", 0.519, 0.5566, 0.4276], ["Ge", 0.7383, 0.7496, 0.4165], ["Ge", 0.1373, 0.3662, 0.382], ["Ge", 0.3873, 0.1095, 0.3774], ["Ge", 0.1208, 0.886, 0.3779], ["Ge", 0.3822, 0.6335, 0.3756], ["Ge", 0.6209, 0.3812, 0.3889], ["Ge", 0.8871, 0.1171, 0.3873], ["Ge", 0.6227, 0.8783, 0.3761], ["Ge", 0.8796, 0.6311, 0.3781], ["Ge", 0.0002, 0.2483, 0.3404], ["Ge", 0.2516, 0.0008, 0.3363], ["Ge", 0.0023, 0.7554, 0.3369], ["Ge", 0.2535, 0.4985, 0.3386], ["Ge", 0.5032, 0.2535, 0.3403], ["Ge", 0.756, 0.007, 0.3395], ["Ge", 0.5028, 0.7544, 0.3346], ["Ge", 0.7479, 0.4982, 0.3404], ["Ge", 0.125, 0.125, 0.2951], ["Ge", 0.375, 0.375, 0.2951], ["Ge", 0.125, 0.625, 0.2951], ["Ge", 0.375, 0.875, 0.2951], ["Ge", 0.625, 0.125, 0.2951], ["Ge", 0.875, 0.375, 0.2951], ["Ge", 0.625, 0.625, 0.2951], ["Ge", 0.875, 0.875, 0.2951], ["Ge", 0.0, 0.0, 0.2529], ["Ge", 0.25, 0.25, 0.2529], ["Ge", 0.0, 0.5, 0.2529], ["Ge", 0.25, 0.75, 0.2529], ["Ge", 0.5, 0.0, 0.2529], ["Ge", 0.75, 0.25, 0.2529], ["Ge", 0.5, 0.5, 0.2529], ["Ge", 0.75, 0.75, 0.2529], ["Ge", 0.125, 0.375, 0.2108], ["Ge", 0.375, 0.125, 0.2108], ["Ge", 0.125, 0.875, 0.2108], ["Ge", 0.375, 0.625, 0.2108], ["Ge", 0.625, 0.375, 0.2108], ["Ge", 0.875, 0.125, 0.2108], ["Ge", 0.625, 0.875, 0.2108], ["Ge", 0.875, 0.625, 0.2108], ["Ge", 0.0, 0.25, 0.1686], ["Ge", 0.25, 0.0, 0.1686], ["Ge", 0.0, 0.75, 0.1686], ["Ge", 0.25, 0.5, 0.1686], ["Ge", 0.5, 0.25, 0.1686], ["Ge", 0.75, 0.0, 0.1686], ["Ge", 0.5, 0.75, 0.1686], ["Ge", 0.75, 0.5, 0.1686], ["Ge", 0.125, 0.125, 0.1265], ["Ge", 0.375, 0.375, 0.1265], ["Ge", 0.125, 0.625, 0.1265], ["Ge", 0.375, 0.875, 0.1265], ["Ge", 0.625, 0.125, 0.1265], ["Ge", 0.875, 0.375, 0.1265], ["Ge", 0.625, 0.625, 0.1265], ["Ge", 0.875, 0.875, 0.1265], ["Ge", 0.998, 0.9964, 0.0857], ["Ge", 0.2505, 0.253, 0.0841], ["Ge", 0.0002, 0.5028, 0.0813], ["Ge", 0.247, 0.754, 0.0834], ["Ge", 0.4962, 0.9976, 0.0846], ["Ge", 0.7504, 0.2477, 0.0834], ["Ge", 0.5043, 0.4943, 0.0846], ["Ge", 0.7538, 0.745, 0.0834], ["Ge", 0.1266, 0.3743, 0.04], ["Ge", 0.3672, 0.1194, 0.0425], ["Ge", 0.1167, 0.8782, 0.0399], ["Ge", 0.3778, 0.6234, 0.0467], ["Ge", 0.6228, 0.3677, 0.039], ["Ge", 0.8573, 0.1004, 0.0444], ["Ge", 0.6158, 0.8622, 0.045], ["Ge", 0.8723, 0.625, 0.0351], ["Ge", 0.9971, 0.2237, 0.0114], ["Ge", 0.2097, 0.0347, 0.9996], ["Ge", 0.9664, 0.7885, 0.9952], ["Ge", 0.2573, 0.5134, 0.0025], ["Ge", 0.5158, 0.2121, 0.0009], ["Ge", 0.7137, 0.9839, 0.9969], ["Ge", 0.5134, 0.7222, 0.002], ["Ge", 0.721, 0.5122, 0.9948], ["Ge", 0.0299, 0.1693, 0.5165], ["O", 0.3839, 0.3996, 0.6585], ["Al", 0.4977, 0.7823, 0.5101], ["Al", 0.7193, 0.3204, 0.6218], ["O", 0.4363, 0.2366, 0.9568], ["Al", 0.8891, 0.7813, 0.8393], ["O", 0.0323, 0.0986, 0.8023], ["Ge", 0.6126, 0.4669, 0.7597], ["O", 0.6675, 0.5697, 0.8835], ["O", 0.0999, 0.1357, 0.9841], ["O", 0.7509, 0.7286, 0.8189], ["Al", 0.7532, 0.7178, 0.765], ["Al", 0.5541, 0.0081, 0.5064], ["Ge", 0.8924, 0.8405, 0.486], ["O", 0.9409, 0.9242, 0.8305], ["O", 0.7002, 0.3471, 0.7691], ["O", 0.786, 0.6036, 0.5755], ["Ge", 0.3764, 0.596, 0.8039], ["O", 0.7041, 0.5834, 0.7398], ["O", 0.1236, 0.1291, 0.7188], ["O", 0.4227, 0.3052, 0.8125], ["O", 0.1536, 0.708, 0.5751], ["Al", 0.0284, 0.3829, 0.8058], ["O", 0.9568, 0.459, 0.5373], ["Al", 0.1238, 0.6014, 0.8499], ["O", 0.5424, 0.5266, 0.8013], ["Al", 0.1456, 0.6914, 0.936], ["O", 0.7257, 0.1786, 0.6497], ["O", 0.3503, 0.7295, 0.5205], ["O", 0.3425, 0.1687, 0.5834], ["O", 0.8413, 0.0374, 0.9048], ["Al", 0.3088, 0.3364, 0.7788], ["O", 0.4384, 0.5717, 0.4716], ["Ge", 0.8353, 0.0604, 0.6446], ["O", 0.2145, 0.6769, 0.4516], ["O", 0.6037, 0.0713, 0.879], ["O", 0.6636, 0.4307, 0.6563], ["Ge", 0.7428, 0.132, 0.8821], ["O", 0.7453, 0.3593, 0.5688], ["O", 0.5561, 0.0439, 0.6172], ["O", 0.3896, 0.5251, 0.8507], ["O", 0.1313, 0.5788, 0.9014], ["Ge", 0.9749, 0.4561, 0.6576], ["O", 0.1591, 0.139, 0.5467], ["O", 0.9765, 0.1105, 0.6432], ["Ge", 0.7271, 0.962, 0.7268], ["Al", 0.7387, 0.6265, 0.5238], ["Al", 0.6322, 0.9558, 0.5824], ["O", 0.7968, 0.2822, 0.4853], ["Al", 0.3694, 0.4737, 0.7135], ["O", 0.3729, 0.4704, 0.9695], ["O", 0.5487, 0.0934, 0.4573], ["O", 0.545, 0.8811, 0.4739], ["Al", 0.5175, 0.4316, 0.6362], ["O", 0.9199, 0.1656, 0.5519], ["Al", 0.764, 0.3138, 0.8153], ["O", 0.875, 0.3794, 0.6239], ["O", 0.927, 0.7852, 0.6083], ["O", 0.6273, 0.1134, 0.9854], ["O", 0.0073, 0.526, 0.4682], ["O", 0.174, 0.626, 0.9818], ["O", 0.3182, 0.3169, 0.7252], ["O", 0.7862, 0.0003, 0.5984], ["O", 0.7884, 0.1544, 0.8307], ["O", 0.6455, 0.3613, 0.8472], ["O", 0.0125, 0.7632, 0.947], ["O", 0.7971, 0.9517, 0.6782], ["O", 0.8577, 0.8967, 0.9769], ["Ge", 0.494, 0.41, 0.8418], ["O", 0.8805, 0.2842, 0.9846], ["Ge", 0.1102, 0.4218, 0.5316], ["Al", 0.1722, 0.6531, 0.6985], ["Ge", 0.2598, 0.937, 0.9069], ["O", 0.4147, 0.0877, 0.5135], ["O", 0.8213, 0.0308, 0.7593], ["Al", 0.7321, 0.5346, 0.6891], ["Al", 0.8114, 0.8982, 0.9243], ["O", 0.8782, 0.3952, 0.4309], ["O", 0.5053, 0.3896, 0.8997], ["O", 0.1306, 0.7446, 0.6581], ["O", 0.1481, 0.7165, 0.7468], ["Al", 0.2991, 0.0646, 0.5459], ["O", 0.2732, 0.9955, 0.955], ["Al", 0.8671, 0.4634, 0.5797], ["Al", 0.4599, 0.2093, 0.4819], ["O", 0.2607, 0.9282, 0.5617], ["O", 0.0273, 0.5083, 0.7713], ["O", 0.3426, 0.2735, 0.4577], ["Ge", 0.0584, 0.7024, 0.6167], ["Al", 0.471, 0.1748, 0.6104], ["Al", 0.5279, 0.8731, 0.9244], ["O", 0.5807, 0.8196, 0.8781], ["O", 0.6379, 0.6531, 0.4423], ["O", 0.1629, 0.0069, 0.8755], ["O", 0.0661, 0.3091, 0.4969], ["O", 0.747, 0.4865, 0.5031], ["O", 0.1452, 0.3621, 0.5777], ["Al", 0.2964, 0.6088, 0.4881], ["O", 0.2304, 0.6593, 0.8191], ["Al", 0.1225, 0.4186, 0.8966], ["Ge", 0.539, 0.6902, 0.5874], ["O", 0.7919, 0.8677, 0.4463], ["Al", 0.884, 0.0514, 0.8047], ["O", 0.0667, 0.5366, 0.6935], ["O", 0.967, 0.0919, 0.4775], ["Al", 0.8665, 0.3374, 0.9374], ["Ge", 0.3842, 0.3623, 0.9322], ["Al", 0.9909, 0.423, 0.7289], ["Al", 0.6669, 0.4238, 0.8981], ["Al", 0.0828, 0.1881, 0.7633], ["O", 0.7506, 0.4484, 0.9467], ["Al", 0.0758, 0.1829, 0.6747], ["O", 0.0335, 0.33, 0.6823], ["O", 0.658, 0.7944, 0.6013], ["O", 0.169, 0.2891, 0.791], ["O", 0.3992, 0.7313, 0.7804], ["O", 0.9733, 0.2979, 0.7591], ["O", 0.5239, 0.4598, 0.7183], ["Al", 0.6889, 0.3457, 0.5198], ["Ge", 0.5152, 0.9654, 0.8486], ["Al", 0.5872, 0.1037, 0.6682], ["O", 0.6755, 0.8286, 0.742], ["Ge", 0.7931, 0.7137, 0.6147], ["O", 0.5363, 0.5527, 0.6052], ["Al", 0.3288, 0.264, 0.6769], ["O", 0.5531, 0.3001, 0.5065], ["Ge", 0.2859, 0.7819, 0.5665], ["O", 0.2321, 0.7886, 0.9095], ["O", 0.8191, 0.7855, 0.8878], ["O", 0.4565, 0.7937, 0.961], ["Al", 0.099, 0.9785, 0.8292], ["O", 0.6067, 0.0485, 0.7138], ["O", 0.5898, 0.6771, 0.5351], ["O", 0.6209, 0.6248, 0.9817], ["O", 0.2232, 0.5093, 0.5174], ["O", 0.8657, 0.4641, 0.6979], ["O", 0.0281, 0.8722, 0.4625], ["O", 0.8463, 0.7004, 0.4989], ["O", 0.0069, 0.6849, 0.8285], ["O", 0.4154, 0.9532, 0.8966], ["O", 0.9, 0.731, 0.757], ["O", 0.5581, 0.3002, 0.6084], ["O", 0.1712, 0.0985, 0.4443], ["Al", 0.2001, 0.2294, 0.5926], ["O", 0.2526, 0.3455, 0.909], ["O", 0.4463, 0.1706, 0.6633], ["O", 0.9993, 0.3714, 0.9194], ["Al", 0.2494, 0.7771, 0.7829], ["O", 0.4031, 0.7518, 0.5991], ["O", 0.7628, 0.6571, 0.6598], ["Al", 0.022, 0.6628, 0.7735], ["O", 0.8738, 0.9179, 0.529], ["O", 0.3104, 0.5997, 0.695], ["Al", 0.686, 0.709, 0.8678], ["O", 0.6715, 0.054, 0.5381], ["O", 0.8934, 0.3732, 0.8296], ["O", 0.3266, 0.4897, 0.7682], ["O", 0.6662, 0.9163, 0.9468], ["O", 0.1134, 0.4475, 0.8446], ["Al", 0.8922, 0.431, 0.4861], ["O", 0.5248, 0.8964, 0.547], ["O", 0.3558, 0.8847, 0.4354], ["O", 0.9932, 0.5556, 0.6148], ["O", 0.1952, 0.9056, 0.7998], ["O", 0.2058, 0.2143, 0.6451], ["Al", 0.8252, 0.0469, 0.5487], ["O", 0.7551, 0.2728, 0.9056]]}, "definitions": "The barrier for holes is the channel's valence edge less the insulator's, and that for electrons is the insulator's conduction edge less the channel's. By our own rule, the glass's valence edge passes over one filled level for every 20 anions, which in oxides usually puts it 0.2 to 0.7 eV under the highest, and with nitrogen can put it further. Its conduction edge passes over up to as many empty levels that are spread over fewer than ten atoms.", "run_times": ["r²SCAN and HSE06 on the channel's crystal in our DFT code (8 atoms): 44 s on 16 vCPUs (Intel Xeon).", "melt, quench and vibrations of the glass with PET-MAD, 6 runs (122 atoms): 4,022 to 5,899 s each on 4 vCPUs (AMD EPYC).", "r²SCAN relaxation of the glass in our DFT code, 5 runs (122 atoms): 102 to 635 s each on 16 vCPUs (AMD EPYC, Intel Xeon).", "levels of the glass in our DFT code, once with HSE06 and twice with dielectric-dependent PBE0, 5 runs (122 atoms): 272 to 422 s each on 16 vCPUs (AMD EPYC).", "r²SCAN relaxation of the glass in our DFT code, with no result: 557 s on 16 vCPUs (Intel Xeon).", "melt and quench of the insulator on the channel with PET-MAD, 10 runs (255 atoms): 673 to 1,696 s each on 16 vCPUs (AMD EPYC, Intel Xeon).", "r²SCAN relaxation of the stack in our DFT code, 10 runs (255 atoms): 208 to 568 s each on 16 vCPUs (AMD EPYC, Intel Xeon)."]}